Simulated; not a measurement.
{"formula": "Mg3ZnGa2", "space_group": "Cmmm", "property": "relaxed structure and formation energy", "method": {"name": "r²SCAN", "program": "dft", "known_error": "On alloys and other crystals with few anions or none in our tests, it missed measured formation enthalpies by 0.05 eV per atom and volumes by 1.5% on average. Its competing phases and elements may have used any of our builds. Put on one zero, their energies agreed within 0.13 meV per atom in nine of ten, but about one magnetic run in fifty ended in another state."}, "notes": ["A learned potential took the relaxation's first steps, and DFT finished it. No distortion of lower symmetry was looked for, except any that an order of spins or orbitals brings, so the crystal may be unstable against one.", "The hull is built from a list of measured and predicted phases of these elements, in the same method. Most of those were relaxed by a learned potential and then loosely by DFT, which in a few left the potential's cell as it was.", "The states at the Fermi level are averaged over about 0.1 eV.", "A label such as Mg1 counts that element's sites, in the structure's order.", "The formation energy is relative to hcp Mg, hcp Zn and α-Ga.", "Our list of phases has no other structure of this formula, so none was compared."], "structure": {"cell": {"a": 4.233, "b": 12.728, "c": 4.021}, "sites": [["Mg", "2a", 0, 0, 0], ["Mg", "4i", 0, 0.3338, 0], ["Zn", "2c", 0.5, 0, 0.5], ["Ga", "4j", 0, 0.1652, 0.5]], "relaxed_in": "r²SCAN", "before_relaxation": {"source": "a calculated one from the Alexandria database", "space_group": "Cmmm", "cell": {"a": 4.437, "b": 13.154, "c": 3.873}, "sites": [["Mg", "2a", 0, 0, 0], ["Mg", "4i", 0, 0.3347, 0], ["Zn", "2c", 0.5, 0, 0.5], ["Ga", "4j", 0, 0.1664, 0.5]]}}, "values": {"formation_energy_eV_per_atom": -0.103, "energy_above_hull_meV_per_atom": 63, "cohesive_energy_eV_per_atom": 2.15, "band_gap_eV": 0.0, "states_at_fermi_level_per_eV_per_atom": 0.32, "unenhanced_sommerfeld_coefficient_mJ_per_K2_per_mol_of_atoms": 0.74, "density_g_per_cm3": 4.26, "volume_Å3_per_atom": 18.05, "magnetic_order": "none", "dimensions_of_bonding": 3, "is_polar": false, "nearest_neighbours_Å": {"Mg–Ga": 2.91, "Mg–Zn": 2.92}, "neighbours": {"Mg1": "4 Ga at 2.91 Å, 4 Zn at 2.92 Å and 4 Mg at 2.99 Å [cuboctahedron]", "Mg2": "2 Zn at 2.92 Å, 6 Ga (4 at 2.92 and 2 at 2.94 Å) and 4 Mg (2 at 2.99 and 2 at 3.01 Å) [cuboctahedron]", "Zn": "8 Mg at 2.92 Å and 4 Ga at 2.98 Å [cuboctahedron]", "Ga": "8 Mg (2 at 2.91, 4 at 2.92 and 2 at 2.94 Å), 2 Zn at 2.98 Å and 2 Ga at 3.02 Å [cuboctahedron]"}, "lowest_mixture_of_other_formulas": [{"formula": "MgGa", "space_group": "Cmcm", "share_of_atoms": 0.5, "formation_energy_eV_per_atom": -0.173, "structure_is_by_analogy": true}, {"formula": "Mg2Ga", "space_group": "P-62c", "share_of_atoms": 0.25, "formation_energy_eV_per_atom": -0.154, "structure_is_from": "the Materials Project"}, {"formula": "MgZn2", "space_group": "P6_3/mmc", "share_of_atoms": 0.25, "formation_energy_eV_per_atom": -0.165, "structure_is_from": "the Materials Project"}], "energy_above_that_mixture_meV_per_atom": 63}, "notes_on_the_results": {"notes": ["No moments survive from a start with parallel spins."]}, "run_times": {"relaxation_and_ground_state": ["The learned potential PET-MAD, first guess at the structure, which DFT may not use (6 atoms): 11 s on 4 vCPUs (Intel Xeon).", "r²SCAN single point, 4 runs (6 atoms): from 6 s (288 k-points, light settings) to 13 s (768 k-points) on 4 vCPUs (AMD EPYC), summing to 39 s.", "r²SCAN relaxation (6 atoms, 336 k-points, 5 steps): 14 s on 4 vCPUs (AMD EPYC).", "r²SCAN relaxation (6 atoms, 768 k-points, 5 steps): 11 s on 16 vCPUs (AMD EPYC).", "r²SCAN single point with band energies (6 atoms, 378 k-points, bands at 318 k-points): 6 s on 16 vCPUs (AMD EPYC).", "Together these used 8.8 vCPU-minutes."]}}